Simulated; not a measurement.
{"material": "amorphous Si₇₃B₂₇ at 2.394 g/cm³", "family": "covalent amorphous films", "design": {"base": "Si", "second": "B", "second_percent": 27, "third": null, "third_percent": 0, "fourth": null, "fourth_percent": 0, "packing": 102}, "nominal_atomic_percent": {"B": 27.0, "Si": 73.0}, "method": "One cell of this glass, which learned potentials quenched from the melt and DFT then relaxed. One cell's values scatter about the glass's. Springs hindered gas molecules from forming while it was hot, and where there is Si they also hinder any O from bonding to C or H. The density is an input. So fast a quench leaves far more dangling bonds than a real film has, and the composition may really crystallise or unmix. VASP then calculated the cells in r²SCAN+rVV10 at one k-point, without spin. A cell counts as relaxed if no force is over 0.15 eV/Å. A learned potential proposes how the ions follow a strain or a field, and directions in which it slides are pinned. That can leave one cell's modulus a fifth too high. The moduli are Voigt's averages, an upper bound. Neighbours are counted within 0.4 Å of the sum of their covalent radii but not across four-membered rings, and their means are over the atoms other than hydrogen. The mean bond length averages each kind of bond's median, and leaves out bonds to hydrogen. The formation energy is from the elements' crystals and molecules, whose runs had their own cutoff and k-meshes, with no correction. The electrons' responses are plain r²SCAN's. The spectrum is of independent electrons on a finer mesh, with the empty bands raised by HSE06's shift. The index is at 633 nm, from ε∞ in a finite field, with that spectrum's dispersion. A defect's absorption can pull a cell's index below √ε∞.", "check_against_measurements": {"summary": "Against measurements on deposited films, at their measured densities, this method's mean error, and its root-mean-square error in a change, were: Young's modulus 15% high and 31% (9 cases, and 4 with no value); index 31% high and 76% (10 cases, and 7 with no value); dielectric constant κ 4% low and 23% (13 cases, and 1 with no value). Over amorphous materials of all sorts, they were 1% high and 2% for 50 bond lengths, and 1% high and 13% for 53 coordination numbers. The index did no better than predicting no change. No formation energy or thermal conductivity was compared.", "properties": {"Young's modulus": {"bar": "missed, with an error in a change of 31%, against a bar of 22% and 143% for predicting no change", "least_change_taken_as_resolved": "37%"}, "dielectric constant κ": {"bar": "missed, with an error in a change of 23%, against a bar of 15% and 40% for predicting no change", "least_change_taken_as_resolved": "27%"}, "mean bond length": {"bar": "missed, with an error in a change of 2.7% among films, against a bar of 2% and 22% for predicting no change", "least_change_taken_as_resolved": "4%"}, "mean coordination number": {"bar": "missed, with an error in a change of 13% (15% among films), against a bar of 10% and 69% for predicting no change", "least_change_taken_as_resolved": "17%"}}, "failed": {"refractive index": "an error in a change of 76%, against a bar of 3.5% and 18% for predicting no change"}}, "atoms_in_the_cell": {"B": 28, "Si": 75}, "density_g_per_cm3": 2.394, "youngs_modulus_gpa": 141.515, "mean_coordination": 4.505, "mean_bond_length_angstrom": 2.189, "formation_energy_ev_per_atom": 0.301, "pressure_gpa": -0.909, "bulk_modulus_gpa": 93.02, "shear_modulus_gpa": 56.768, "hse06_gap_between_levels_at_gamma_ev": 0.559, "failures": ["It gave no response to a field. Its gap in r²SCAN is under 0.25 eV, which is too narrow for a finite field."], "structure_from_the_learned_potential": {"cubic_cell_side_angstrom": 11.867, "positions_angstrom": {"B": [[6.104, 8.043, 3.44], [1.413, 5.707, 8.597], [10.428, 5.229, 5.398], [10.568, 7.126, 8.347], [10.166, 3.504, 5.042], [0.228, 9.822, 10.755], [7.383, 7.184, 4.168], [0.369, 6.072, 2.988], [1.53, 4.767, 3.494], [7.337, 9.143, 9.208], [1.261, 3.655, 4.887], [10.648, 6.275, 3.979], [11.755, 10.248, 8.851], [7.728, 10.285, 8.099], [11.745, 2.594, 4.814], [3.834, 3.799, 7.271], [11.661, 4.02, 5.891], [1.68, 10.623, 11.373], [11.52, 5.83, 8.975], [0.848, 3.135, 3.229], [4.756, 2.921, 8.284], [9.649, 4.814, 3.839], [7.707, 0.069, 7.977], [10.509, 9.852, 10.081], [7.396, 11.021, 9.55], [4.659, 1.321, 8.717], [10.688, 5.507, 2.429], [0.284, 4.5, 2.141]], "Si": [[2.478, 3.989, 8.718], [4.84, 6.599, 2.798], [8.943, 10.926, 10.832], [7.874, 7.456, 6.113], [4.622, 10.302, 6.52], [3.609, 9.029, 8.348], [5.593, 0.965, 1.739], [5.957, 0.544, 10.038], [10.625, 3.156, 2.992], [2.618, 0.45, 6.123], [8.275, 10.755, 6.261], [2.803, 0.638, 8.444], [9.313, 2.645, 10.042], [9.526, 6.103, 7.023], [11.328, 0.287, 7.937], [0.16, 4.144, 7.87], [11.712, 10.746, 4.418], [6.909, 11.506, 4.487], [1.802, 2.766, 10.818], [6.327, 4.992, 1.84], [2.286, 0.715, 0.03], [7.035, 2.621, 10.659], [2.874, 2.791, 5.854], [10.058, 1.045, 11.526], [6.434, 5.581, 5.595], [7.725, 4.616, 7.336], [3.53, 5.036, 3.942], [9.751, 9.027, 2.111], [1.226, 7.768, 2.132], [3.327, 10.556, 3.26], [3.473, 3.593, 0.469], [1.918, 10.443, 9.354], [0.263, 7.97, 11.767], [5.29, 9.734, 4.248], [10.444, 4.712, 10.421], [4.597, 11.677, 0.005], [2.715, 6.986, 7.513], [3.807, 1.022, 3.25], [0.864, 2.032, 8.804], [0.556, 5.826, 5.066], [8.985, 6.469, 11.072], [6.186, 4.147, 9.094], [7.71, 5.261, 3.634], [9.674, 1.224, 1.952], [11.432, 8.717, 7.485], [5.801, 0.52, 7.253], [9.266, 8.232, 9.55], [8.087, 10.123, 1.007], [2.88, 9.969, 0.975], [9.21, 1.391, 7.994], [10.272, 6.985, 1.015], [1.547, 9.212, 4.042], [0.366, 4.307, 0.083], [5.476, 8.418, 9.704], [1.21, 6.111, 10.632], [4.084, 5.5, 6.23], [6.522, 1.807, 5.384], [6.539, 8.462, 1.46], [2.22, 2.146, 2.026], [4.92, 9.215, 11.865], [11.828, 11.464, 0.161], [6.909, 6.459, 0.175], [1.258, 7.871, 5.992], [10.166, 9.542, 5.69], [0.31, 0.753, 5.702], [4.668, 2.888, 4.366], [3.39, 7.463, 1.219], [7.661, 0.111, 2.353], [10.966, 11.097, 2.288], [5.747, 3.038, 0.732], [5.409, 6.112, 10.254], [8.604, 2.749, 6.162], [9.422, 7.903, 4.134], [3.397, 5.815, 11.447], [6.579, 8.98, 7.183]]}}, "structure_relaxed_by_dft": {"cubic_cell_side_angstrom": 11.867, "positions_angstrom": {"B": [[6.117, 8.071, 3.418], [1.565, 5.614, 8.552], [10.383, 5.268, 5.404], [10.642, 7.14, 8.351], [10.107, 3.526, 5.054], [0.176, 9.726, 10.755], [7.43, 7.209, 4.128], [0.382, 6.072, 2.955], [1.514, 4.797, 3.485], [7.32, 9.09, 9.201], [1.183, 3.716, 4.862], [10.631, 6.294, 3.964], [11.774, 10.28, 8.838], [7.662, 10.305, 8.154], [11.688, 2.619, 4.825], [4.202, 3.742, 6.826], [11.601, 4.043, 5.908], [1.655, 10.524, 11.367], [11.652, 5.842, 8.928], [0.804, 3.152, 3.212], [4.683, 3.023, 8.285], [9.632, 4.83, 3.826], [7.766, 0.055, 7.954], [10.464, 9.857, 10.1], [7.374, 11.095, 9.597], [4.692, 1.328, 8.684], [10.671, 5.595, 2.393], [0.23, 4.493, 2.112]], "Si": [[2.722, 3.85, 8.299], [4.875, 6.613, 2.764], [8.969, 10.99, 10.809], [8.01, 7.551, 6.022], [4.791, 10.169, 6.557], [3.625, 9.033, 8.362], [5.474, 1.0, 2.021], [5.887, 0.546, 10.11], [10.577, 3.127, 3.024], [2.561, 0.538, 5.993], [8.213, 10.728, 6.242], [2.924, 0.534, 8.335], [9.258, 2.625, 10.061], [9.525, 6.137, 7.04], [11.393, 0.337, 7.997], [0.227, 4.091, 7.885], [11.682, 10.747, 4.427], [6.877, 11.487, 4.436], [1.719, 2.579, 10.981], [6.331, 5.008, 1.805], [2.199, 0.617, 0.24], [6.976, 2.609, 10.724], [2.615, 2.841, 5.941], [10.096, 1.079, 11.545], [6.496, 5.649, 5.579], [7.715, 4.642, 7.368], [3.522, 5.122, 3.881], [9.73, 9.049, 2.047], [1.23, 7.76, 2.091], [3.286, 10.547, 3.241], [3.433, 3.535, 0.424], [1.952, 10.465, 9.348], [0.268, 7.888, 11.724], [5.265, 9.733, 4.217], [10.442, 4.667, 10.343], [4.546, 11.75, 0.181], [2.795, 6.984, 7.52], [3.668, 1.025, 3.659], [1.073, 2.062, 8.788], [0.516, 5.856, 5.061], [8.964, 6.431, 11.0], [6.129, 4.167, 9.128], [7.7, 5.267, 3.601], [9.647, 1.207, 1.955], [11.463, 8.747, 7.461], [5.812, 0.472, 7.256], [9.324, 8.217, 9.557], [8.061, 10.143, 0.944], [2.836, 9.907, 0.986], [9.241, 1.391, 8.01], [10.237, 7.01, 0.927], [1.528, 9.205, 4.028], [0.307, 4.224, 0.064], [5.455, 8.446, 9.75], [1.225, 6.018, 10.646], [4.178, 5.645, 6.106], [6.527, 1.746, 5.394], [6.546, 8.468, 1.442], [2.226, 2.101, 2.158], [4.886, 9.224, 0.037], [11.78, 11.377, 0.125], [6.919, 6.456, 0.141], [1.297, 7.875, 5.999], [10.139, 9.551, 5.694], [0.247, 0.76, 5.693], [4.718, 3.218, 4.837], [3.409, 7.428, 1.205], [7.616, 0.113, 2.324], [10.963, 11.067, 2.28], [5.702, 3.007, 0.826], [5.39, 6.138, 10.26], [8.571, 2.763, 6.2], [9.464, 7.952, 4.078], [3.41, 5.769, 11.446], [6.65, 8.889, 7.192]]}}, "run_times": ["melt and quenches on learned NEPs in LAMMPS, and an anneal on PET-MAD-S 1.6, 6 runs (97 to 103 atoms): 4,175 to 5,388 s each on 4 vCPUs (AMD EPYC).", "r²SCAN+rVV10 relaxation in VASP, 6 runs (97 to 103 atoms): 299 to 910 s each on 16 vCPUs (AMD EPYC, Intel Xeon).", "a step, with no result, 4 runs: 41 to 109 s each on 16 vCPUs (AMD EPYC, Intel Xeon).", "r²SCAN+rVV10 elastic constants in VASP, 6 runs (97 to 103 atoms): 749 to 1,210 s each on 16 vCPUs (AMD EPYC).", "HSE06 levels in VASP, 4 runs (97 to 103 atoms): 58 to 98 s each on 16 vCPUs (AMD EPYC).", "r²SCAN optical spectrum in VASP, 4 runs (97 to 103 atoms): 298 to 437 s each on 16 vCPUs (AMD EPYC)."]}